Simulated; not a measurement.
{"what": "Modifying a surface, as before an etch: added H, on bare amorphous InGaZnO₄", "coverage": "14 H atoms in the cell, which is 12.0 per nm²", "series": "The coverage changes, through 4, 6, 8, 14 and 18 in the cell.", "method": "Plane-wave PAW DFT in our DFT code, with a smooth cutoff centred on 570 eV, a Γ-centred 2×2 mesh, a dipole correction, and Gaussian smearing of 0.02 eV, extrapolated to zero. Slabs and gases were relaxed in r²SCAN+rVV10. RPBE, rev-vdW-DF2 and HSE06 are single points on the r²SCAN+rVV10 structures and lattice, and of those only rev-vdW-DF2 has dispersion. The cell keeps the untreated lattice, so a modified layer can be strained. Energies have no zero-point, thermal or spin–orbit terms, and none is a barrier. Each slab's energy had a search for lower electronic states, spin-polarised ones included (a lighter one in HSE06). Each gas is the lowest of a few shapes, in each functional's own lowest spin, which needn't be the measured ground state.", "starting_surface": "Ga₁₂In₁₂Zn₁₂H₆O₅₁, over 116.4 Å². The slab was cut from a glass that the learned potential PET-MAD-S 1.6 quenched from the melt, and that r²SCAN+rVV10 relaxed to zero stress. Its lower part is held, and carries three split water molecules. That potential placed the water, and annealed the slab, and r²SCAN+rVV10 then chose among several forms. This is one patch of 1.2 nm² of one glass, whose sites differ from each other and from other patches'.", "search": "Basin hopping with short anneals, on the learned potentials PET-MAD-XS and PET-MAD-S (1.6), which have no spin, tried 9,004 structures, with the added atoms on the surface, in its bonds and beneath it. From the lowest, 400 more were tried on another learned potential. The lowest structures at a neighbouring coverage (after a further search) were also tried here, first on a learned potential. The surface's own atoms could move, but none was added or lost. A structure didn't count if a molecule had come off (but for a hydride that hydrogen bonds hold), if two like added atoms had bonded, if one lay among the held atoms, or if it stood over 6 Å above the starting top. DFT calculated 20 of them and relaxed 8, with PET-MAD-S choosing the optimiser's steps. The lowest in this cell needn't be the real surface's form, nor one that it can reach.", "known_errors": "This surface's values haven't been checked against measurements. On elemental metals, r²SCAN+rVV10 overbound 14 measured adatoms by a mean 12% of their bonds (0.41 eV), and RPBE erred by 5%. Against nine measured enthalpies of reactions among main-group gases, the bare electronic energies were off by a mean 2% (0.16 eV) in r²SCAN+rVV10, 8% in RPBE, 5% in rev-vdW-DF2 and 2% in HSE06. Against four of tungsten's fluorides, which also lack spin–orbit coupling, r²SCAN+rVV10 overbound by a mean 7% (0.9 eV). Removal energies haven't been checked against measurements, and aren't etch rates. They can jump by several eV between coverages, with how well the hole heals. Of about 1,600 whose remaining atoms another calculation also reached, a fifth were over 10% lower with the rest in its lowest known form. RPBE's removal energies can be far below the others'. In one test each on Si, TiN and HfO₂, relaxing the slabs in RPBE at its own volume raised them by 1, 5 and 19% (up to 0.65 eV), which closed under a fifth of that difference. A second search, twice as hard and from another seed, ended over 0.05 eV a cell above or below the first in 3 of 78 plain overlayers, and in 33 of 76 rebuilt layers. Those 33 differed by a median 3% of the mean reaction energy (0.04 eV), and four by over 10%. On the same structures and one k-point, VASP differed from our DFT code by a mean 0.7% in both 173 reaction energies (0.01 eV) and 100 removal energies (0.03 eV). Lower structures can still have been missed. A rebuilt layer's shift of levels depends on the structure that its search ended in, which all the methods share. In 76 such layers a second search moved it by a mean 22% (0.24 eV) in r²SCAN+rVV10, and by up to 2 eV, with a change of sign. It moved 78 plain overlayers' shifts by a mean 4%, and seven of those by 0.05 to 0.5 eV.", "lowest_structure_in_r²SCAN+rVV10": "Back bonds broken in the cell: 12. Added atoms that lie beneath a neighbour, other than H on N, O or a halogen: 0. Atoms other than H, N, O, S and halogens that lie over 1.2 Å from the starting places that they best match: 3 Ga (up to 2.1 Å; 1 lifted by over 1.5 Å, and at most 1.6), 1 In (up to 1.4 Å) and 1 Zn (up to 1.6 Å). New bonds among the surface's own atoms: 1 Ga–In, 2 In–O, 3 Zn–O and 1 Zn–Zn. Formed, and still on the surface: 1 H₂O (1 bonded to an atom of the surface).", "reaction_energies_eV (negative is downhill)": [{"reaction": "1/2 H₂(g) → H(surface)", "mean_from_the_starting_surface": {"r²SCAN+rVV10": -0.38, "RPBE": -0.29, "rev-vdW-DF2": -0.37, "HSE06": -0.4}, "methods_on_its_sign": "they agree", "mean_from_8_to_14_in_the_cell": {"r²SCAN+rVV10": -0.2, "RPBE": -0.13, "rev-vdW-DF2": -0.19, "HSE06": -0.23}}, {"reaction": "H(g) → H(surface)", "mean_from_the_starting_surface": {"r²SCAN+rVV10": -2.72, "RPBE": -2.58, "rev-vdW-DF2": -2.8, "HSE06": -2.66}, "methods_on_its_sign": "they agree"}], "taking_off_an_atom": {"about": "The energy to take one atom of the surface into the gas, alone or with ligands from within 5 Å. PET-MAD-S ranked up to 12 unlike atoms that have enough within that reach, mostly with only their own and the nearest others, and DFT relaxed what the easiest of those left behind. That had no further search, so each value is an upper bound on its reaction's energy in this cell. A lone atom was taken from a modified site. Bonds and moves are net changes, since a like atom can drop into the hole. Only these products were tried.", "from_this_surface": [{"leaves_as": "H₂O(g)", "its_unpaired_electrons_in_r²SCAN+rVV10": 0, "energy_eV": {"r²SCAN+rVV10": 1.37, "RPBE": 0.65, "rev-vdW-DF2": 1.23, "HSE06": 1.02}, "methods_on_the_sign": "they agree", "bonds_cut": {"Zn–O": 1}, "net_bonds_gained_by_the_rest": {"Zn–O": 1}, "its_ligands": "It had 2 of its 2 ligands already.", "atoms_tried": 12, "largest_move_of_the_rest_Å": 0.66}]}, "the_modified_layer": {"about": "All in r²SCAN+rVV10, as means over each group. For the surface's own atoms, two numbers are the values before and after the modification. Bonds are judged by distance. A back bond joins two of the starting surface's atoms, other than H and terminal groups, and counts as broken once it's 25% longer or another atom has gone into it. ICOHP (more negative for a stronger covalent bond, and not a bond energy) and the bond order ICOBI come from our DFT code's own, still provisional projection, and compare only between bonds of the same elements. Bader's charges are left out where their basins are in doubt. Löwdin's depend on the projection, and show only trends.", "added_atoms": [{"atoms": "9 H, bonded to 1 O", "height_over_those_Å": 0.39, "Bader_charge_e": 0.61, "Löwdin_charge_e": 0.4, "H–O": {"length_Å": 0.978, "range_Å": [0.96, 1.01], "ICOHP_eV": -9.24, "ICOBI": 0.76}}, {"atoms": "4 H, bonded to 1 Ga", "height_over_those_Å": 0.97, "Bader_charge_e": -0.38, "Löwdin_charge_e": -0.13, "H–Ga": {"length_Å": 1.548, "ICOHP_eV": -6.06, "ICOBI": 0.88}}, {"atoms": "1 H, bonded to 2 Zn", "height_over_those_Å": 0.99, "Bader_charge_e": -0.43, "Löwdin_charge_e": -0.5, "H–Zn": {"length_Å": 1.699, "ICOHP_eV": -1.81, "ICOBI": 0.26}}], "lowest_and_highest_added_atom_over_the_starting_top_Å": [-2.82, 1.18], "mean_distance_to_the_nearest_like_added_atom_Å": {"H": 2.58}, "the_surface's_atoms": [{"atoms": "1 Ga, bonded to 1 H of the added atoms", "rise_Å": -0.18, "Bader_charge_e": [1.89, 1.65], "change_of_Löwdin_charge_e": -0.28, "back_bonds_an_atom": {"before": 4.0, "kept": 3.0, "broken": 1.0}, "kept_back_bonds": {"to": "O", "length_Å": [1.881, 1.889], "ICOHP_eV": [-5.54, -5.59], "ICOBI": [0.596, 0.618]}}, {"atoms": "1 lifted Ga, bonded to 1 H of the added atoms", "rise_Å": 1.56, "Bader_charge_e": [1.96, 1.7], "change_of_Löwdin_charge_e": -0.21, "back_bonds_an_atom": {"before": 4.0, "kept": 3.0, "broken": 1.0}, "kept_back_bonds": {"to": "O", "length_Å": [1.837, 1.882], "ICOHP_eV": [-6.46, -5.47], "ICOBI": [0.672, 0.606]}}, {"atoms": "1 Ga, bonded to 2 H of the added atoms", "rise_Å": 1.42, "Bader_charge_e": [1.92, 1.46], "change_of_Löwdin_charge_e": -0.58, "back_bonds_an_atom": {"before": 4.0, "kept": 2.0, "broken": 2.0}, "kept_back_bonds": {"to": "O", "length_Å": [1.893, 1.917], "ICOHP_eV": [-5.38, -4.89], "ICOBI": [0.567, 0.566]}}, {"atoms": "6 O, bonded to 1 H of the added atoms", "rise_Å": 0.01, "Bader_charge_e": [-1.27, -1.28], "change_of_Löwdin_charge_e": 0.07, "back_bonds_an_atom": {"before": 2.7, "kept": 1.7, "broken": 1.0, "new": {"Zn": 0.2}}, "kept_back_bonds": {"to": "Ga, Zn", "length_Å": [1.872, 1.954], "ICOHP_eV": [-5.2, -4.24], "ICOBI": [0.569, 0.462]}}, {"atoms": "1 lifted O, bonded to 1 H of the added atoms", "rise_Å": 1.66, "Bader_charge_e": [-1.27, -1.26], "change_of_Löwdin_charge_e": 0.07, "back_bonds_an_atom": {"before": 3.0, "kept": 2.0, "broken": 1.0}, "kept_back_bonds": {"to": "Ga, Zn", "length_Å": [1.86, 1.956], "ICOHP_eV": [-4.33, -3.5], "ICOBI": [0.487, 0.387]}}, {"atoms": "1 O, bonded to 2 H of the added atoms", "rise_Å": -1.42, "Bader_charge_e": [-1.22, -1.27], "change_of_Löwdin_charge_e": -0.01, "back_bonds_an_atom": {"before": 2.0, "kept": 0.0, "broken": 2.0, "new": {"Zn": 1.0}}}, {"atoms": "2 Zn, bonded to 1 H of the added atoms", "rise_Å": 0.41, "Bader_charge_e": [1.28, 1.21], "change_of_Löwdin_charge_e": -0.03, "back_bonds_an_atom": {"before": 3.0, "kept": 2.0, "broken": 1.0, "new": {"O": 1.0, "Zn": 1.0}}, "kept_back_bonds": {"to": "O", "length_Å": [1.912, 1.943], "ICOHP_eV": [-2.02, -1.81], "ICOBI": [0.275, 0.221]}}], "broken_back_bonds_in_the_cell": 12}, "levels_eV": {"about": "The edges are the highest filled and lowest empty levels on the mesh, from the vacuum over the top face. The whole slab's are often states of its untreated back, so the upper half's take only levels with a third or more of their weight above about the starting slab's middle, and can jump by 1 eV or more as a level crosses that share. They are a thin slab's, which may be surface states, and aren't the bulk's ionisation energy or electron affinity.", "edges": {"r²SCAN+rVV10": {"before": {"whole_slab": [-7.22, -5.3], "upper_half": [-7.22, -5.3]}, "after": {"whole_slab": [-5.37, -4.25], "upper_half": [-5.37, -3.49]}}, "HSE06": {"before": {"whole_slab": [-8.01, -4.99], "upper_half": [-8.01, -4.99]}, "after": {"whole_slab": [-5.62, -3.95], "upper_half": [-5.62, -2.73]}}}, "rise_of_the_vacuum_level_over_the_held_atoms'_potential": {"r²SCAN+rVV10": -0.81, "RPBE": -0.76, "rev-vdW-DF2": -0.9, "HSE06": -0.83}}, "other_structures": {"others_that_r²SCAN+rVV10_relaxed_to_within_0.01_to_0.2_eV_a_cell": 1}, "structure": {"about": "Relaxed in r²SCAN+rVV10, in Cartesian Å, and without its 47 deepest atoms.", "cell": [[10.829, 0.0, 0.0], [0.318, 10.751, 0.0], [0.0, 0.0, 31.0]], "added": ["H 10.06 4.55 14.54", "H 8.81 1.76 13.90", "H 8.25 6.53 13.84", "H 6.37 3.50 13.75", "H 2.07 5.68 13.57", "H 9.79 9.41 13.03", "H 6.40 9.65 12.71", "H 3.25 3.86 12.57", "H 3.51 9.39 12.56", "H 3.73 6.13 12.11", "H 9.35 3.94 11.72", "H 7.79 7.02 11.66", "H 4.62 5.73 10.88", "H 3.98 0.69 10.54"], "others": ["Ga 9.34 5.47 13.51", "O 8.41 1.58 13.04", "In 1.10 2.24 13.02", "O 2.41 5.38 12.72", "Ga 7.25 3.02 12.59", "O 10.58 6.31 12.36", "O 3.46 2.97 12.21", "O 8.55 4.32 12.15", "Zn 9.34 0.07 12.09", "Zn 10.03 8.09 11.98", "O 3.36 9.49 11.62", "O 4.52 6.44 11.57", "Ga 0.99 5.28 11.43", "O 0.24 3.57 11.41", "O 0.18 0.84 11.41", "Ga 7.07 9.39 11.35", "O 8.17 7.78 11.18", "O 6.36 2.54 11.04", "Zn 1.63 10.07 10.93", "Ga 4.59 3.04 10.78", "O 8.28 10.62 10.70", "O 11.04 8.81 10.55", "Zn 4.22 8.15 10.50", "O 6.02 8.65 10.01", "O 4.08 1.43 9.92", "In 10.67 2.17 9.80", "O 4.31 4.47 9.65", "In 7.37 1.47 9.43", "O 8.84 3.09 9.32", "In 2.32 5.52 9.23", "O 7.18 5.69 9.21", "O 2.36 10.42 9.17", "Ga 7.18 7.54 9.09", "Ga 10.28 9.32 9.00", "O 3.32 7.43 8.93", "Ga 2.71 1.23 8.63", "O 1.47 2.59 8.55", "O 9.91 0.37 8.55", "Ga 8.65 4.82 8.53", "O 8.80 8.27 8.35", "Zn 5.72 4.58 8.30", "O 10.35 5.43 8.21", "Zn 2.42 8.98 7.97", "O 6.47 2.80 7.96", "O 6.70 0.18 7.96", "O 0.56 8.57 7.69"]}, "run_times": ["r²SCAN+rVV10 relaxation of the starting surface in our DFT code, with other functionals' single points (93 atoms): 1,005 s on 16 vCPUs (Intel Xeon).", "r²SCAN+rVV10 relaxations of a gas in our DFT code, with other functionals' single points, 3 runs (1 to 3 atoms): 29 to 800 s each on 8 vCPUs (AMD EPYC).", "relaxations with the treatment undone, on the learned potential PET-MAD-S (1.6): 60 s on 16 vCPUs (AMD EPYC).", "HSE06 single points in our DFT code, from r²SCAN+rVV10's states (93 atoms): 36 s on one H200.", "basin hopping on the learned potentials PET-MAD-XS and PET-MAD-S (1.6), 3 runs (107 atoms): 1,924 to 2,890 s each on 16 vCPUs (AMD EPYC, Intel Xeon).", "random changes to structures, with no calculation, 2 runs: 7 s each on 4 vCPUs (AMD EPYC, Intel Xeon).", "relaxations with a learned potential, and not DFT, 3 runs (107 atoms): 2 to 40 s each on one shared H100.", "r²SCAN+rVV10 relaxations of a coverage's candidates in our DFT code, with other functionals' single points (107 atoms): 2,167 s on 16 vCPUs (AMD EPYC).", "r²SCAN+rVV10 relaxations of the surfaces that products leave behind, in our DFT code, with other functionals' single points (104 atoms): 1,339 s on 16 vCPUs (AMD EPYC).", "HSE06 single points in our DFT code, from r²SCAN+rVV10's states (107 atoms): 1,138 s on 32 vCPUs (Intel Xeon)."]}